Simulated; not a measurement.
{"formula": "Y4Zr3O12", "space_group": "P-1", "property": "refractive index and optical absorption", "method": {"name": "r²SCAN by independent particles, moved to HSE06's gap, without excitons, local fields, phonons or spin–orbit coupling", "program": "dft", "known_error": "In our tests on 54 crystals with direct gaps over 1.2 eV, it missed the refractive index measured below the gap by 3% on average, while Abbe numbers were about a quarter too high, and absorption near the edge was often only half the measured."}, "notes": ["Coordinates of k are in the reciprocal axes of the conventional cell.", "The remaining notes are on the crystal's structure and ground state.", "The gap in r²SCAN is typically 20 to 30% too narrow, by our tests."], "structure": {"cell": {"a": 6.318, "b": 6.37, "c": 6.552, "alpha": 99.88, "beta": 98.48, "gamma": 99.61}, "sites": [["Y", "2i", 0.3027, 0.1345, 0.6097], ["Y", "2i", 0.3871, 0.6996, 0.8659], ["Zr", "1a", 0, 0, 0], ["Zr", "2i", 0.1518, 0.6025, 0.3301], ["O", "2i", 0.0224, 0.6787, 0.8824], ["O", "2i", 0.0787, 0.9126, 0.3046], ["O", "2i", 0.1716, 0.4303, 0.5747], ["O", "2i", 0.3138, 0.0662, 0.9406], ["O", "2i", 0.4113, 0.8115, 0.5656], ["O", "2i", 0.4137, 0.5837, 0.1795]], "relaxed_in": "r²SCAN", "starting_structure": "a calculated one from the Materials Project"}, "values": {"refractive_index_at_long_wavelengths": 1.98, "electronic_permittivity": 3.93, "refractive_index_at_589_nm": 2.02, "refractive_index_at_589_nm_by_polarisation": {"at 42° from c": 1.99, "at 45° from a": 2.02, "at 43° from b": 2.04}, "birefringence_at_long_wavelengths": 0.044, "birefringence_at_589_nm": 0.047, "abbe_number": 44, "onset_of_direct_absorption_at_1_per_μm_eV": 6.01, "onset_above_band_gap_eV": 0.18, "onset_of_direct_absorption_at_10_per_μm_eV": 6.34, "direct_absorption_at_589_nm_per_μm": 0, "efficiency_of_an_ideal_solar_cell_0.5_μm_thick_by_direct_absorption_percent": 0.0}, "ground_state": {"method": "r²SCAN", "program": "dft", "energy_above_hull_meV_per_atom": 0, "magnetic_order": "none"}, "notes_on_the_results": {"notes": ["Every transition is moved up by 1.10 eV, which makes the least direct gap 5.96 eV, as in HSE06. The band gap in HSE06 is 5.83 eV, and without phonons nothing is absorbed between the two.", "The transition across r²SCAN's least direct gap, at the zone-boundary point k = (0.5, 0, 0), is weak: its Kane energy 2|p|²/m is 0.08 eV, as a mean over polarisations. The first transition at that point whose mean Kane energy is 1 eV or more lies 1.16 eV higher.", "The polarisations' onsets lie close together: their spread, from where one reaches 1 per μm to where all do, is 0.08 eV.", "Up to 13 eV, the mean ε₂, smoothed, has peaks of 5.3 at 7.7 eV and 6.5 at 10.3 eV.", "The onsets share the error of HSE06's gap. In our tests on crystals other than halides to which it gave 4 to 6 eV, HSE06 missed 14 measured band gaps by 0.4 eV on average, nearly always too narrow, and 28 edges of absorption by as much, either way."]}, "run_times": {"this_property": ["HSE06 single point with band energies (19 atoms, 3×3×3 k-mesh, bands at 8 k-points): 95 s on 16 vCPUs (AMD EPYC).", "r²SCAN single point with independent-particle optics, 2 runs (19 atoms, 75 k-points): 26 s (1 k-point for the optics, 71 empty bands) and 2.5 min (91 empty bands) on 16 vCPUs (AMD EPYC).", "Together these used 71 vCPU-minutes."]}}